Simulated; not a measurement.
{"formula": "Cu10Al3", "space_group": "P6_3/m", "property": "optical response and colour of a metal", "method": {"name": "r²SCAN", "program": "dft", "known_error": "In our tests on 21 metals, its reflectance near 633 nm missed the measured one by 4 percentage points in the median, but by 19 to 28 in copper, TiN and AuAl₂, and in an earlier test by 38 in VN."}, "notes": ["The spectrum is that of independent particles, without local fields or spin–orbit coupling. The free electrons' damping isn't calculated, but taken as 0.1 eV. The transitions between bands are smeared by 0.1 eV, and their lifetimes, which would smooth peaks and dips, are left out.", "A reflectance is a flat surface's at normal incidence, and the colour is that of its mirror reflection in daylight. They and ε are means over polarisations. The film is free-standing and has that mean ε, and the sunlight is AM1.5G. The sphere is far smaller than the wavelength, and a value for a range is a mean over photon energy. The dip is the lowest clear local minimum from 390 to 750 nm, and its place is only rough.", "r²SCAN puts the filled d bands of Cu too high, so any transitions from them begin too low, in a true metal by some tenths of an eV.", "The lowest plasmon is taken as the first energy at which ε₁ rises through zero with an ε₂ under 2, or under 5 if that zero is sharp. The strongest peak of energy loss can lie far higher. Over 8 eV ε₁ often grazes zero, so the plasmon can be many eV wide, and another zero could have counted. Its energy hasn't been tested against measurement."], "structure": {"cell": {"a": 9.273, "c": 4.187}, "sites": [["Cu", "2c", "1/3", "2/3", 0.25], ["Cu", "6h", 0.0242, 0.4355, 0.25], ["Cu", "6h", 0.1778, 0.0508, 0.25], ["Cu", "6h", 0.488, 0.2821, 0.25], ["Al", "6h", 0.104, 0.743, 0.25]], "relaxed_in": "r²SCAN", "starting_structure": "a guess, made by putting other elements into another crystal's structure, and relaxing or resizing it with learned potentials"}, "values": {"unscreened_plasma_energy_of_free_electrons_eV": 7.13, "least_unscreened_plasma_energy_over_polarisations_eV": 6.18, "polarisation_of_plasmon_and_onset": "along c", "lowest_plasmon_eV": 13.84, "interband_onset_eV": null, "reflectance_percent": {"450 nm": 46, "550 nm": 71, "633 nm": 85, "650 nm": 86}, "permittivity_at_633_nm": {"ε1": -16, "ε2": 6.5}, "dip_in_reflectance": {"wavelength_nm": 410, "reflectance_percent": 32}, "interband_ε2": {"0.5 eV": 68, "0.75 eV": 31, "1 eV": 28, "1.25 eV": 18, "1.5 eV": 12, "2 eV": 5.5, "3 eV": 6.1, "5 eV": 6.8}, "plasmonic_quality_−ε1/ε2_at_633_nm": 2.4, "colour_CIELAB": {"L*": 88, "a*": 2, "b*": 23, "C*": 23}, "sunlight_absorbed_by_an_opaque_piece_percent": 22, "daylight_through_a_10_nm_film_percent": 46, "width_of_hyperbolic_range_eV": 0.0, "absorption_of_a_small_sphere_in_water_um2_per_um3": {"400 to 700 nm": 30, "700 to 1350 nm": 1.7}, "mean_interband_ε2_from_800_to_2500_nm": 28}, "ground_state": {"method": "r²SCAN", "program": "dft", "energy_above_hull_meV_per_atom": 0, "magnetic_order": "none"}, "notes_on_the_results": {"notes": ["The free electrons' plasma energy is 7.13 eV (6.2 across c and 8.7 along c). The plasmon is given for light polarised along c, where the crystal conducts best. That polarisation's ε₁ first rises through zero at 3.08 eV, but with an ε₂ of 8.8 that is too damped to count as a plasmon. The lowest zero that is sharp, or has little loss, is the plasmon at 13.84 eV.", "Up to 8 eV, the mean ε₂ of the transitions between bands has a local peak of 12 at 3.5 eV. For light polarised along c, the ε₂ of the transitions between bands is already over 1 at 0.3 eV, the lowest energy that is looked at, so no onset is given. A clear window, in which it stays under 1 just above the plasmon, is looked for only where the plasmon lies under 5 eV.", "At 633 nm, depending on the polarisation, it reflects 83% across c and 90% along c, a contrast of 8 points by the unrounded values.", "Between 0.5 and 5 eV, a small sphere of it in water absorbs with its most prominent peak at 2.70 eV, where its cross-section for each volume is 51 μm² per μm³ and ε is −3.5 + 4.9i for the polarisation that absorbs most. By 5 eV that cross-section has risen further, to 76. The sphere's plasmon needs ε₁ near −3.5 and a small ε₂.", "From 3.29 eV to 3.52 eV, ε₁ is negative for one polarisation and positive for another, and that is the widest of several such stretches. But to count as hyperbolic it has to be larger in size than ε₂ in both, and no such range is 0.05 eV wide. Within that stretch it comes nearest at 3.43 eV, where ε is 1.4 + 13i across c and −1.3 + 12i along c."]}, "run_times": {"this_property": ["r²SCAN single point with independent-particle optics (26 atoms, 275 k-points, 304 bands, k·p interpolation between the k-points): 1.8 min on 16 vCPUs (Intel Xeon)."]}}